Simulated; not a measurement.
{"material": "RuAl(110) on Zr-ended Zr₂SnC(0001) (211 MAX structure)", "family": "metal films on conducting carbides and nitrides", "design": {"metal": "RuAl(110)", "substrate": "Zr2SnC(0001):Zr"}, "interface": "RuAl(110) on Zr-ended Zr₂SnC(0001) (211 MAX structure)", "metal_structure": "caesium chloride", "model": "A clean film on a clean face, at 0 K. It is strained to a common cell with at least six of its atoms to a layer, and never to a smaller one or a multiple of that, even where the two lattices match, so it usually meets the face at many different sites. The work of adhesion is the work to part them, or twice the metal's surface energy if that is less. The contact angle follows from it by the Young–Dupré equation.", "method": "r²SCAN+rVV10 with PAW at 450 eV, in the DFT code. The learned potential PET-MAD searched for the face's reconstruction and the film's placing, and DFT relaxed the lowest that it found, with the ceramic's lower half held and the film's outer layers rigid. There is no dipole correction. Each material's crystal and surface energy, and an insulator's band edges, were calculated once beforehand, and aren't among this design's timed runs.", "check_against_measurements": {"summary": "The work of adhesion was compared with published wetting, mostly read at second hand (Samsonov 1980, Xiao 1996, Nicholas 1998, Frage 2002, and others). Nearly all is of liquid drops, whose works were divided by 0.78, the median ratio of the liquids' measured tensions to the calculated surface energies. Only six pairs on these crystals were scored, too few for a verdict. Changes between Ag, Cu, Co and Ni on TiN were 0.89 J/m² off, against 1.68 for predicting none. The one change of substrate was 2.7 J/m² off, against a single doubtful angle for Co on ZrN, so the least change is supported only for a change of metal. On TiN and TiC, Ag, Cu, Co and Sn came out 0.5 to 1.2 J/m² too high. Pairs that reacted in the laboratory or were disputed were left out, though some are allowed here, such as Co on TiC. The angle was not scored, and the height is unchecked. Those six are all on the rock salt structure. Two that were found later, Cu on Mo₂C and Ag on Ti₂SnC, were missed by 0.1 and 0.2 J/m². The second was calculated to wet fully, so its value is just twice silver's surface energy. The other structures are unchecked, as are films of Sb, Bi and compounds.", "properties": {"work of adhesion": {"bar": "missed, with an error in a change of 1.30 J/m² where at most 0.45 was allowed, on 4 independent changes where 8 were needed", "least_change_taken_as_resolved": "1.5 J/m²"}}}, "warnings": ["This face's ending names its highest atoms, or an ionic crystal's highest cation, which needn't make up its whole outer plane.", "The film is perfectly ordered, and none of its elements is let gather at a face. Its contact angle is only formal."], "work_of_adhesion_J_per_m2": 4.52, "work_to_part_J_per_m2": 4.52, "work_to_part_before_sides_relax_J_per_m2": 4.8, "work_to_part_by_PET_MAD_J_per_m2": 4.08, "given_back_as_sides_relax_J_per_m2": {"film": 0.21, "ceramic": 0.06}, "contact_angle_degrees": 48, "metal_surface_energy_J_per_m2": 2.7, "ceramic_surface_energy_mean_of_both_faces_J_per_m2": 2.14, "first_layer_above_highest_ceramic_atom_angstrom": 2.45, "first_layer_to_nearest_ceramic_atom": {"Al–Sn": {"least_angstrom": 7.63, "mean_angstrom": 7.65, "film_atoms": 4, "film_atoms_near_the_least": 4, "near_means_within_angstrom": 0.35}, "Al–Zr": {"least_angstrom": 2.78, "mean_angstrom": 2.85, "film_atoms": 4, "film_atoms_near_the_least": 4, "near_means_within_angstrom": 0.35}, "Al–C": {"least_angstrom": 3.95, "mean_angstrom": 4.12, "film_atoms": 4, "film_atoms_near_the_least": 4, "near_means_within_angstrom": 0.35}, "Ru–Sn": {"least_angstrom": 7.45, "mean_angstrom": 7.46, "film_atoms": 4, "film_atoms_near_the_least": 4, "near_means_within_angstrom": 0.35}, "Ru–Zr": {"least_angstrom": 2.75, "mean_angstrom": 2.79, "film_atoms": 4, "film_atoms_near_the_least": 4, "near_means_within_angstrom": 0.35}, "Ru–C": {"least_angstrom": 3.73, "mean_angstrom": 3.85, "film_atoms": 4, "film_atoms_near_the_least": 4, "near_means_within_angstrom": 0.35}}, "in_the_top_angstrom_of_a_cell_of_the_bare_face": "1 Zr", "area_angstrom2": 49.0, "film_principal_strains": [-0.0008, -0.021], "angle_as_laid_between_film_shortest_in_plane_bond_and_face_shortest_repeat_degrees": 25.3, "k_mesh": [5, 3, 1], "crystals": ["Zr₂SnC is indexed in P63/mmc, with a = 3.366 Å, c = 14.620 Å, as DFT relaxed it. It started from the Materials Project's entry mp-4613, which PET-MAD relaxed first.", "RuAl is indexed in Pm-3m, with a = 2.977 Å, as DFT relaxed it. It started from the Crystallography Open Database's entry 1527371, which PET-MAD relaxed first."], "structure_relaxed_by_PET_MAD": {"cell_angstrom": [[-5.048, 2.915, 0.0], [-1.683, -8.744, 0.0], [0.0, 0.0, 32.303]], "elements": ["Sn", "Sn", "Sn", "Sn", "Sn", "Zr", "Zr", "Zr", "Zr", "Zr", "C", "C", "C", "C", "C", "Zr", "Zr", "Zr", "Zr", "Zr", "Sn", "Sn", "Sn", "Sn", "Sn", "Zr", "Zr", "Zr", "Zr", "Zr", "C", "C", "C", "C", "C", "Zr", "Zr", "Zr", "Zr", "Zr", "Al", "Al", "Al", "Al", "Ru", "Ru", "Ru", "Ru", "Al", "Al", "Al", "Al", "Ru", "Ru", "Ru", "Ru", "Al", "Al", "Al", "Al", "Ru", "Ru", "Ru", "Ru", "Al", "Al", "Al", "Al", "Ru", "Ru", "Ru", "Ru"], "positions_angstrom": [[-1.683, -6.799, 5.5], [-5.049, -0.97, 5.5], [-3.366, -3.885, 5.5], [-5.049, -6.799, 5.5], [-1.683, -0.97, 5.5], [-5.048, -4.858, 8.073], [-3.365, -1.944, 8.073], [-1.683, -4.858, 8.073], [-1.683, 0.971, 8.073], [-5.048, 0.971, 8.073], [-3.366, -5.829, 9.316], [-1.683, -2.914, 9.316], [-5.048, -2.914, 9.316], [-0.0, 0.0, 9.316], [-3.366, 0.0, 9.316], [-1.683, -6.801, 10.563], [-5.048, -0.972, 10.563], [-3.366, -3.886, 10.563], [-3.366, 1.943, 10.563], [-1.683, -0.972, 10.563], [-5.05, -4.863, 12.993], [-3.351, -1.945, 12.989], [-1.676, -4.872, 12.989], [-1.677, 0.967, 12.993], [-5.046, 0.974, 12.993], [-1.697, -6.791, 15.444], [-5.046, -0.962, 15.418], [-3.366, -3.882, 15.418], [-3.362, 1.949, 15.433], [-1.691, -0.953, 15.444], [-3.371, -5.809, 16.661], [-1.68, -2.896, 16.625], [-5.057, -2.917, 16.624], [-0.001, 0.007, 16.639], [-3.381, 0.002, 16.66], [-5.066, -4.875, 17.922], [-3.429, -1.992, 17.956], [-1.669, -4.769, 17.958], [-1.728, 1.003, 18.027], [-5.034, 1.009, 17.924], [-5.426, 0.637, 20.638], [-7.527, -3.008, 20.511], [-7.899, 2.177, 20.516], [-4.96, -4.386, 20.639], [-3.124, 1.79, 20.279], [-5.163, -1.88, 20.267], [-5.557, 3.194, 20.313], [-7.698, -0.436, 20.265], [-4.34, 2.492, 22.553], [-6.446, -1.155, 22.519], [-6.867, 3.951, 22.511], [-3.918, -2.605, 22.52], [-4.123, -0.062, 22.602], [-6.248, -3.691, 22.602], [-6.67, 1.406, 22.603], [-8.75, -2.248, 22.601], [-5.395, 0.673, 24.698], [-7.498, -2.971, 24.698], [-7.919, 2.13, 24.698], [-4.974, -4.428, 24.698], [-3.081, 1.766, 24.698], [-5.184, -1.878, 24.698], [-5.605, 3.223, 24.698], [-7.709, -0.42, 24.698], [-4.343, 2.494, 26.803], [-6.446, -1.149, 26.803], [-6.867, 3.952, 26.803], [-3.922, -2.606, 26.803], [-4.133, -0.056, 26.803], [-6.236, -3.699, 26.803], [-6.657, 1.401, 26.803], [-8.76, -2.242, 26.803]]}, "structure_relaxed_by_DFT": {"cell_angstrom": [[-5.048, 2.915, 0.0], [-1.683, -8.744, 0.0], [0.0, 0.0, 32.303]], "elements": ["Sn", "Sn", "Sn", "Sn", "Sn", "Zr", "Zr", "Zr", "Zr", "Zr", "C", "C", "C", "C", "C", "Zr", "Zr", "Zr", "Zr", "Zr", "Sn", "Sn", "Sn", "Sn", "Sn", "Zr", "Zr", "Zr", "Zr", "Zr", "C", "C", "C", "C", "C", "Zr", "Zr", "Zr", "Zr", "Zr", "Al", "Al", "Al", "Al", "Ru", "Ru", "Ru", "Ru", "Al", "Al", "Al", "Al", "Ru", "Ru", "Ru", "Ru", "Al", "Al", "Al", "Al", "Ru", "Ru", "Ru", "Ru", "Al", "Al", "Al", "Al", "Ru", "Ru", "Ru", "Ru"], "positions_angstrom": [[-1.683, -6.799, 5.5], [-5.049, -0.97, 5.5], [-3.366, -3.885, 5.5], [-5.049, -6.799, 5.5], [-1.683, -0.97, 5.5], [-5.048, -4.858, 8.073], [-3.365, -1.944, 8.073], [-1.683, -4.858, 8.073], [-1.683, 0.971, 8.073], [-5.048, 0.971, 8.073], [-3.366, -5.829, 9.316], [-1.683, -2.914, 9.316], [-5.048, -2.914, 9.316], [-0.0, 0.0, 9.316], [-3.366, 0.0, 9.316], [-1.683, -6.801, 10.563], [-5.048, -0.972, 10.563], [-3.366, -3.886, 10.563], [-3.366, 1.943, 10.563], [-1.683, -0.972, 10.563], [-5.061, -4.857, 12.982], [-3.37, -1.942, 12.976], [-1.683, -4.85, 12.976], [-1.686, 0.976, 12.977], [-5.053, 0.985, 12.982], [-1.692, -6.796, 15.411], [-5.041, -0.966, 15.387], [-3.362, -3.888, 15.385], [-3.363, 1.946, 15.391], [-1.687, -0.958, 15.41], [-3.36, -5.819, 16.64], [-1.68, -2.901, 16.604], [-5.054, -2.916, 16.604], [-0.003, 0.007, 16.632], [-3.368, -0.003, 16.64], [-5.049, -4.884, 17.905], [-3.422, -1.994, 17.93], [-1.666, -4.776, 17.93], [-1.721, 0.996, 17.968], [-5.023, 0.996, 17.906], [-5.422, 0.633, 20.638], [-7.526, -3.016, 20.487], [-7.894, 2.177, 20.493], [-4.956, -4.388, 20.641], [-3.139, 1.799, 20.268], [-5.155, -1.877, 20.257], [-5.549, 3.187, 20.322], [-7.697, -0.445, 20.256], [-4.34, 2.492, 22.55], [-6.439, -1.148, 22.505], [-6.868, 3.951, 22.49], [-3.921, -2.615, 22.507], [-4.117, -0.066, 22.59], [-6.253, -3.689, 22.586], [-6.674, 1.408, 22.586], [-8.744, -2.252, 22.589], [-5.394, 0.672, 24.668], [-7.498, -2.972, 24.668], [-7.918, 2.129, 24.668], [-4.974, -4.429, 24.668], [-3.08, 1.764, 24.668], [-5.184, -1.879, 24.668], [-5.605, 3.222, 24.668], [-7.708, -0.421, 24.668], [-4.343, 2.493, 26.773], [-6.446, -1.15, 26.773], [-6.867, 3.95, 26.773], [-3.922, -2.607, 26.773], [-4.132, -0.057, 26.773], [-6.236, -3.7, 26.773], [-6.656, 1.4, 26.773], [-8.76, -2.243, 26.773]]}, "notes_on_the_results": {"warnings": ["The ceramic itself would cleave for less than the work of adhesion, at 4.29 J/m²."]}, "run_times": ["search of a film's placings with PET-MAD (72 atoms): 56 s on 16 vCPUs (AMD EPYC).", "r²SCAN+rVV10 relaxation of a slab, 5 runs (32 to 72 atoms): 24 to 229 s each on 16 vCPUs (AMD EPYC, Intel Xeon)."]}